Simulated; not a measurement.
{"formula": "YAm6O12", "space_group": "R-3", "property": "electric field gradients and quadrupole couplings", "method": {"name": "r²SCAN", "program": "dft", "known_error": "In our tests on 74 crystals, none a known magnet or with a U, 83 quadrupole couplings lay typically 10% from the measured ones, but small ones can be far off, and in four salts with nearly degenerate d orbitals Fe's Mössbauer splittings were mostly 1.6 to 3 times too large."}, "notes": ["The gradients are for atoms at rest. Vzz is the tensor's principal value of largest size. A coupling is the size of eQVzz/h, for the isotope's tabulated quadrupole moment Q (Stone, IAEA, INDC(NDS)-0833, 2021). A site's number counts its element's sites in the structure's order.", "Spin–orbit coupling is left out, which can move the gradients at and beside Am. In our tests it moved some heavy elements' by next to nothing, and Bi's in Bi₂Se₃ by over half.", "The gradients are those of the magnetic state, whose order, uneven filling of the orbitals or slight distortion can give a site a gradient or an asymmetry that the structure's symmetry forbids. Where it makes a site's atoms differ, the largest is given. An NQR line leaves out the hyperfine field of that order, which would split it.", "The remaining notes are on the crystal's structure and ground state.", "Nearly all the compounds of Am from which the hull is built are copies of like elements' compounds, so a missing competing phase is likelier than usual.", "A partly filled 5f shell has several states in r²SCAN, and a calculation can end in one that is up to 0.1 eV per atom above the lowest, with another gap and another ranking of the magnetic orders. In our tests against measurement, r²SCAN bound trivalent americium too weakly, by about 0.8 eV for each Am atom, and tetravalent by 0.4. So it can make americium divalent where it really isn't.", "r²SCAN can give a metal moments that are too large, or that the real one lacks, and can choose the wrong order."], "caution": "Some of these results are doubtful; see the notes after them.", "values": {"sites": {"Y": {"Vzz_1e21_V_per_m2": 14.1, "asymmetry": 0.0}, "Am": {"Vzz_1e21_V_per_m2": null}, "O1": {"Vzz_1e21_V_per_m2": 0.69, "asymmetry": 0.75, "Vzz_axis": "at right angles to c", "isotope": "17O", "quadrupole_coupling_size_MHz": 0.429, "highest_NQR_line_MHz": 0.118}, "O2": {"Vzz_1e21_V_per_m2": -1.41, "asymmetry": 0.83, "Vzz_axis": "at 27° to its shortest bond (to Y)", "isotope": "17O", "quadrupole_coupling_size_MHz": 0.872, "highest_NQR_line_MHz": 0.237}}}, "structure": {"cell": {"a": 10.146, "c": 9.425}, "sites": [["Y", "3a", 0, 0, 0], ["Am", "18f", 0.0479, 0.2558, 0.6567], ["O", "18f", 0.034, 0.223, 0.4002], ["O", "18f", 0.0402, 0.215, 0.8923]], "relaxed_in": "r²SCAN", "starting_structure": "a guess, made by putting other elements into another crystal's structure, with its cell estimated from like compounds, by learned potentials and a fit to DFT's volumes"}, "ground_state": {"method": "r²SCAN", "program": "dft", "energy_above_hull_meV_per_atom": 14, "magnetic_order": "ferromagnetic"}, "notes_on_the_results": {"notes": ["In 10²¹ V/m², Vzz comes out as +21.4 (asymmetry 0.64) at Am. That isn't given as a value, since the f shell may be partly filled, and this calculation can't be relied on for which of its orbitals are filled.", "By Löwdin's projections, O1's p orbital along the axis of Vzz holds 1.60 electrons, and the two across it 1.61 each on average; O2's p orbital along the axis of Vzz holds 1.63 electrons, and the two across it 1.63 each on average. These counts move charge from anions to cations, so they compare only between sites with like neighbours, and to about 0.03 electron. In our tests an imbalance of under 0.2 electron followed the gradient poorly.", "At Y, a coarser mesh of k-points may change the gradient by up to a quarter, or by 0.04 × 10²¹ V/m² where it is small.", "Where the asymmetry is near 1, Vzz's sign and axis say little.", "The remaining notes are on the crystal's structure and ground state.", "The ground state's moments on americium are the spins alone, without the orbital moments that spin–orbit coupling brings. The real moments on americium, and their order, may be quite different, or they may vanish.", "r²SCAN puts the filled 5f levels of americium too high and the empty ones too low, which can close a gap, and then makes its magnetic order unreliable. Such salts are usually insulators, so the real crystal may well have a gap."]}, "run_times": {"this_property": ["r²SCAN single point with electric field gradients, 2 runs (19 atoms, spin-polarised): 33 s (325 k-points) and 2.8 min (800 k-points) on 16 vCPUs.", "r²SCAN single point (19 atoms, 325 k-points, spin-polarised): 90 s on 16 vCPUs (Intel Xeon).", "Together these used 78 vCPU-minutes."]}}